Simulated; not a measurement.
{"formula": "Pr2O2(CN2)", "space_group": "P-3m1", "property": "infrared spectrum", "method": {"name": "r²SCAN, from the harmonic vibrations at Γ and the Born charges", "program": "our DFT code", "known_error": "In our tests of r²SCAN on 200 measured infrared and Raman lines of 41 crystals, half of the frequencies were within 1.6% and nine in ten within 7%, soft ones worst, but no intensity was compared with a measurement; none of those tests used our PAW files with 4f in the core."}, "notes": ["By symmetry, the optical modes are 3A1g + 3Eg, seen in Raman spectra alone; and 3A2u + 3Eu, seen in infrared spectra alone.", "Only a few kinds of bond are examined in naming a mode's motion, so it may also stretch others.", "The lines are at their harmonic, transverse frequencies. Stability away from Γ wasn't calculated. Intensities are areas, averaged over directions and for a mole of the formula as it's written. A relative one has the largest as 100, and is null where symmetry forbids the line. Brackets give the direction of the field that is absorbed. Only the main shares of the kinetic energy are given.", "The remaining notes are on the crystal's structure and ground state.", "Pr is calculated as trivalent, with its 4f electrons held in the core, so their moment and levels are left out. Its PAW file is pslibrary's, regenerated with an added f projector that was set by agreement with VASP.", "Pr's filled 4f level can really lie above the anions' bands, and narrow the gap greatly.", "The gap in r²SCAN is usually too narrow, unless a real 4f level lies inside it."], "structure": {"cell": {"a": 3.949, "c": 8.386}, "sites": [["Pr", "2d", "1/3", "2/3", 0.3184], ["C", "1a", 0, 0, 0], ["O", "2d", "1/3", "2/3", 0.6037], ["N", "2c", 0, 0, 0.1465]], "relaxed_in": "r²SCAN", "starting_structure": "a calculated one from the Materials Project"}, "values": {"infrared_active_lines": 6, "strongest_line_cm-1": 2101, "its_intensity_km_per_mol": 4262, "total_intensity_km_per_mol": 8301, "highest_polar_longitudinal_frequency_cm-1": 2199, "lines": [{"frequency_cm-1": 93, "symmetry": "Eg", "relative_intensity": null, "raman_active": true, "kinetic_energy": "Pr 88%"}, {"frequency_cm-1": 190, "symmetry": "Eu (⊥ c)", "relative_intensity": 18, "raman_active": false, "kinetic_energy": "N 58%, C 28%", "motion": "shifts CN₂ groups"}, {"frequency_cm-1": 203, "symmetry": "A1g", "relative_intensity": null, "raman_active": true, "kinetic_energy": "Pr 99%"}, {"frequency_cm-1": 208, "symmetry": "Eg", "relative_intensity": null, "raman_active": true, "kinetic_energy": "N 89%", "motion": "turns CN₂ groups"}, {"frequency_cm-1": 237, "symmetry": "A2u (∥ c)", "relative_intensity": 14, "raman_active": false, "kinetic_energy": "N 59%, C 23%, Pr 16%", "motion": "shifts CN₂ groups"}, {"frequency_cm-1": 380, "symmetry": "Eu (⊥ c)", "relative_intensity": 40, "raman_active": false, "kinetic_energy": "O 91%", "motion": "stretches Pr–O"}, {"frequency_cm-1": 429, "symmetry": "A1g", "relative_intensity": null, "raman_active": true, "kinetic_energy": "O 99%", "motion": "stretches Pr–O"}, {"frequency_cm-1": 433, "symmetry": "Eg", "relative_intensity": null, "raman_active": true, "kinetic_energy": "O 96%", "motion": "stretches Pr–O"}, {"frequency_cm-1": 433, "symmetry": "A2u (∥ c)", "relative_intensity": 22, "raman_active": false, "kinetic_energy": "O 88%", "motion": "stretches Pr–O"}, {"frequency_cm-1": 652, "symmetry": "Eu (⊥ c)", "relative_intensity": 2, "raman_active": false, "kinetic_energy": "C 68%, N 32%", "motion": "bends CN₂ groups"}, {"frequency_cm-1": 1314, "symmetry": "A1g", "relative_intensity": null, "raman_active": true, "kinetic_energy": "N 100%", "motion": "stretches C–N symmetrically"}, {"frequency_cm-1": 2101, "symmetry": "A2u (∥ c)", "relative_intensity": 100, "raman_active": false, "kinetic_energy": "C 70%, N 29%", "motion": "stretches C–N antisymmetrically"}]}, "ground_state": {"method": "r²SCAN", "program": "our DFT code", "energy_above_hull_meV_per_atom": 0, "magnetic_order_without_4f_moments": "none"}, "notes_on_the_results": {"notes": ["The Born charges, as means over directions and each element's atoms, are 3.98 for Pr, 1.64 for C, −2.64 for O and −2.15 for N. A line's dipole needn't follow from the mean Born charges, since their principal values run from −0.26 to 5.43 for C and from −4.04 to −1.21 for N."]}, "run_times": {"this_property": ["Our DFT code, r²SCAN DFPT Γ-point phonons, permittivity and Born charges with their ground state (7 atoms, 108 k-points, 144-point k-mesh for the field's response in a reduced basis, 400-point k-mesh for the sum of the electric susceptibility): 45 s on 16 vCPUs (Intel Xeon)."]}}